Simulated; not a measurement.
{"formula": "Ta5Nb4Rh", "space_group": "P4/mmm", "property": "Bader charges", "method": {"name": "r²SCAN, with Bader's analysis of the density", "program": "our DFT code", "known_error": "In our tests on over 100 crystals, our DFT code's and VASP's mean charges of an element differed by 0.01 e in the median, and by about 0.3 e at most, in perchlorates, where our DFT code's match a calculation with all the electrons."}, "notes": ["Sites are numbered by element in the order of the structure's list, and are given only where an element's atoms differ by 0.05 e or more.", "A Bader charge is not an oxidation state: in a salt it's usually smaller, and in an alloy it also counts how the atoms share the space.", "Our own script averages the atoms' charges, and gives any maximum of the density on a bond between two like atoms of a non-metal or metalloid to those atoms.", "Electrons between the atoms, as in an electride, count as an atom's unless the density has a maximum there.", "The values leave out spin–orbit coupling."], "structure": {"cell": {"a": 3.275, "c": 16.37}, "sites": [["Ta", "1a", 0, 0, 0], ["Ta", "2g", 0, 0, 0.2057], ["Ta", "2g", 0, 0, 0.4046], ["Nb", "2h", 0.5, 0.5, 0.1016], ["Nb", "2h", 0.5, 0.5, 0.3051], ["Rh", "1d", 0.5, 0.5, 0.5]], "relaxed_in": "r²SCAN", "starting_structure": "a calculated one from the Alexandria database"}, "values": {"mean_charges_e": {"Ta": 0.17, "Nb": 0.12, "Rh": -1.32}, "charges_of_unlike_sites_e": {"Ta1": -0.12, "Ta2": -0.05, "Ta3": 0.53}, "mean_basin_volumes_Å3": {"Ta": 17.8, "Nb": 16.9, "Rh": 19.4}}, "ground_state": {"method": "r²SCAN", "program": "our DFT code", "energy_above_hull_meV_per_atom": 54, "magnetic_order": "none"}, "run_times": {"this_property": ["Our DFT code, r²SCAN single point with Bader charges (10 atoms, 484 k-points): 37 s on 4 vCPUs (AMD EPYC)."]}}